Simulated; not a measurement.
{"formula": "RbDy2Cl7", "space_group": "Pnma", "property": "refractive index and optical absorption", "method": {"name": "r²SCAN+rVV10 by independent particles, moved to HSE06's gap, without excitons, local fields, phonons or spin–orbit coupling", "program": "our DFT code", "known_error": "We have no test with 4f electrons held in the core, and in our tests on 54 other crystals with direct gaps over 1.2 eV, it missed the refractive index measured below the gap by 3% on average."}, "notes": ["The 4f electrons of Dy are held in the core, so every transition from or to them is missing, and the real crystal can absorb light below these onsets.", "The onsets rest on HSE06's gap, which is too narrow in such halides, and leave out excitons, which lower a real edge and so take back part of that error. In our tests on five, that gap lay from 1.5 eV under the measured edge of absorption to 0.3 above it.", "The remaining notes are on the crystal's structure and ground state.", "Dy is calculated as trivalent, with its 4f electrons held in the core, so their moment and levels are left out. Its PAW file is pslibrary's, regenerated with an added f projector that was set by agreement with VASP.", "The gap in r²SCAN+rVV10 is usually too narrow, but the 4f levels that are left out, above all Pr's and Tb's, can really lie inside a wide gap, and make the real one narrower still."], "values": {"refractive_index_at_long_wavelengths": 1.77, "electronic_permittivity": 3.12, "refractive_index_at_589_nm": 1.79, "refractive_index_at_589_nm_by_polarisation": {"along a": 1.77, "along b": 1.81, "along c": 1.8}, "birefringence_at_long_wavelengths": 0.034, "birefringence_at_589_nm": 0.037, "abbe_number": 42, "onset_of_direct_absorption_at_1_per_μm_eV": 6.03, "onset_above_band_gap_eV": 0.22, "onset_of_direct_absorption_at_10_per_μm_eV": 6.53, "direct_absorption_at_589_nm_per_μm": 0, "efficiency_of_an_ideal_solar_cell_0.5_μm_thick_by_direct_absorption_percent": 0.0}, "structure": {"cell": {"a": 12.595, "b": 6.89, "c": 12.582}, "sites": [["Rb", "4c", 0.0488, 0.25, 0.1914], ["Dy", "4c", 0.2339, 0.25, 0.5366], ["Dy", "4c", 0.2496, 0.25, 0.8391], ["Cl", "4c", 0.3992, 0.25, 0.684], ["Cl", "8d", 0.1137, 0.0096, 0.4177], ["Cl", "8d", 0.1285, 0.0095, 0.9575], ["Cl", "8d", 0.1722, 0.0038, 0.6901]], "relaxed_in": "r²SCAN+rVV10", "starting_structure": "a measured one from the Crystallography Open Database"}, "ground_state": {"method": "r²SCAN+rVV10", "program": "our DFT code", "energy_above_hull_meV_per_atom": 0, "magnetic_order_without_4f_moments": "none"}, "notes_on_the_results": {"notes": ["Every transition is moved up by 0.90 eV, which makes the least direct gap 5.83 eV, as in HSE06. That is also its band gap, to within 0.02 eV.", "The transition across r²SCAN+rVV10's least direct gap, at Γ, is forbidden or nearly so: its Kane energy 2|p|²/m is under 0.01 eV. The first transition at that point whose mean Kane energy is 1 eV or more lies 0.23 eV higher.", "Some polarisation reaches 1 per μm at 6.02 eV, and at 6.11 eV all of them do, a spread of 0.09 eV. By axis, it is first reached at 6.11 eV along a, 6.03 eV along b and 6.02 eV along c.", "Up to 13 eV, the mean ε₂, smoothed by 0.1 eV, has a peak of 5.4 at 8.9 eV."]}, "run_times": {"this_property": ["Our DFT code, HSE06 single point with band energies (40 atoms, 4 k-points, bands at 7 k-points): 6.8 min on 32 vCPUs (AMD EPYC).", "Our DFT code, r²SCAN+rVV10 single point with independent-particle optics (40 atoms, 16 k-points, 394 bands, k·p interpolation between the k-points): 90 s on 16 vCPUs (AMD EPYC).", "Our DFT code, r²SCAN+rVV10 single point with independent-particle optics (40 atoms, 16 k-points, 1 k-point for the optics, 148 empty bands): 45 s on 16 vCPUs (AMD EPYC).", "Together these used 4.2 vCPU-hours."]}}